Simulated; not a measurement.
{"formula": "BaSrTiO4", "space_group": "I4mm", "property": "dielectric response", "method": {"name": "r²SCAN perturbation theory, at 0 K", "program": "dft"}, "notes": ["The indices and the reflectance, at normal incidence, hold well below the gap and above the vibrations, and the polarisability is by Clausius and Mossotti's relation. A single permittivity is a mean over directions, and the single index and the reflectance follow from the mean electronic permittivity. The principal indices are listed lowest first, and the birefringence is their spread.", "Tensors have x along a and y in the plane of a and b, and a Born tensor is that of the atom at its site's listed position, with a row for each direction of the field. An element's sites are numbered in the structure's order.", "The listed frequencies are harmonic, at Γ and transverse, with each degenerate set given once. Stability away from Γ wasn't calculated.", "The remaining notes are on the crystal's structure and ground state.", "The gap in r²SCAN is typically 20 to 30% too narrow, by our tests."], "caution": "Some of these results are doubtful; see the notes after them.", "values": {"static_permittivity": null, "electronic_permittivity": 4.66, "ionic_permittivity": null, "refractive_index": 2.16, "principal_refractive_indices": [2.124, 2.174, 2.174], "birefringence": 0.05, "reflectance_below_the_gap": 0.134, "electronic_polarisability_Å3_per_formula_unit": 13.3, "static_permittivity_tensor": null, "electronic_permittivity_tensor": [[4.73, 0, 0], [0, 4.73, 0], [0, 0, 4.51]], "born_charges_e": [{"site": "Ba", "mean": 2.72, "tensor": [[2.62, 0, 0], [0, 2.62, 0], [0, 0, 2.9]]}, {"site": "Sr", "mean": 2.48, "tensor": [[2.41, 0, 0], [0, 2.41, 0], [0, 0, 2.62]]}, {"site": "Ti", "mean": 6.19, "tensor": [[6.73, 0, 0], [0, 6.73, 0], [0, 0, 5.1]]}, {"site": "O1", "mean": -2.71, "tensor": [[-2.32, 0, 0], [0, -2.32, 0], [0, 0, -3.48]]}, {"site": "O2", "mean": -2.7, "tensor": [[-2.02, 0, 0], [0, -2.02, 0], [0, 0, -4.06]]}, {"site": "O3", "mean": -2.99, "tensor": [[-5.34, 0, 0], [0, -2.09, 0], [0, 0, -1.55]]}], "infrared_active_frequencies_cm-1": [47, 111, 165, 169, 195, 246, 286, 332, 473, 502, 551], "permittivity_that_each_adds": null, "other_optical_frequencies_cm-1": [325], "highest_polar_longitudinal_frequency_cm-1": 656}, "structure": {"cell": {"a": 3.95, "c": 13}, "sites": [["Ba", "2a", 0, 0, 0], ["Sr", "2a", 0, 0, 0.2888], ["Ti", "2a", 0, 0, 0.6498], ["O", "2a", 0, 0, 0.4952], ["O", "2a", 0, 0, 0.8003], ["O", "4b", 0, 0.5, 0.1524]], "relaxed_in": "r²SCAN", "starting_structure": "a calculated one from the Alexandria database"}, "ground_state": {"method": "r²SCAN", "program": "dft", "energy_above_hull_meV_per_atom": 24, "magnetic_order": "none"}, "notes_on_the_results": {"notes": ["The static permittivity is too unsure to count as a result. A polar vibration, at 47 cm⁻¹, is too near zero to tell whether the crystal would distort, since for such a vibration a real frequency under 47 cm⁻¹ can't be told from an imaginary one. As calculated, the static permittivity would be 654 in the plane of a and b and 21.6 along c, with a mean of 443. The polar vibrations' mean frequency, weighted by what each adds and taken over inverse squares, is only roughly 48 cm⁻¹.", "The lowest optical vibration's kinetic energy is 61% O and 30% Ti, and the highest one's 99% O."], "on_the_method": {"known_error": "In our tests against measurements, in r²SCAN, electronic permittivities under 5, in transition metals' compounds, were typically 10% off (4 crystals)."}}, "run_times": {"this_property": ["r²SCAN DFPT Γ-point phonons, permittivity and Born charges with their ground state (7 atoms, 147 k-points, further k-points of its own for the field's response): 12 s on 16 vCPUs (AMD EPYC)."]}}